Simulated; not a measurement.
{"formula": "AgMn3(BO3)4", "space_group": "R32", "property": "band gap", "method": {"name": "HSE06, without phonons or spin–orbit coupling", "program": "dft", "known_error": "In our tests HSE06 and r²SCAN disagreed on which magnets are half-metals, as on Co₂MnSi and Co₂FeSi, and we have no test of one spin's gap against measurement."}, "notes": ["HSE06 exaggerates a metal's splitting of the spins, and can make a half-metal of one that really has no such gap, or no moments.", "The calculation keeps the crystal's symmetry, so it could miss a gap that needs orbitals or charges to order, or atoms to pair.", "The remaining notes are on the crystal's structure and ground state.", "r²SCAN+U can choose the wrong magnetic order, or give one to a crystal that really has none."], "caution": "The crystal's structure or ground state is in some doubt; see the notes after the results.", "values": {"band_gap_eV": 0.0, "gap_of_one_spin_eV": 3.63, "sizes_of_the_largest_moments_within_atomic_spheres_μB": {"Mn": 2.96}}, "structure": {"cell": {"a": 9.43, "c": 7.482}, "sites": [["Ag", "3a", 0, 0, 0], ["Mn", "9d", 0.5501, 0, 0], ["B", "3b", 0, 0, 0.5], ["B", "9e", 0.4447, 0, 0.5], ["O", "9e", 0.5924, 0, 0.5], ["O", "9e", 0.8541, 0, 0.5], ["O", "18f", 0.0281, 0.2162, 0.1979]], "relaxed_in": "r²SCAN+U (U = 1.7 eV on Mn)", "starting_structure": "a calculated one from the Alexandria database"}, "ground_state": {"method": "r²SCAN+U", "program": "dft", "energy_above_hull_meV_per_atom": 54, "band_gap_eV": 0.0, "magnetic_order": "ferromagnetic"}, "notes_on_the_results": {"notes": ["It is a half-metal in HSE06: the minority spin has a gap of 3.63 eV, with the Fermi level about 0.8 eV above the gap's lower edge.", "In r²SCAN+U it is a half-metal too.", "The remaining notes are on the crystal's structure and ground state.", "The gap depends on the magnetic order: on the k-points of the final runs in r²SCAN+U, an order with opposed spins at +16.0 meV per Mn has a gap of about 0.8 eV, where the given order has none.", "The crystal comes out as a metal with its U, which suits insulators: a U favours moments, and an order of charges or orbitals that would open a gap can be missed."]}, "run_times": {"this_property": ["HSE06 single point with band energies, 2 runs (20 atoms, 100 k-points, bands at 5 k-points, spin-polarised): 1.8 to 2.0 min each on 16 vCPUs (AMD EPYC).", "PBEsol+U single point, 2 runs (20 atoms, 3×3×3 k-mesh, spin-polarised): 8 to 10 s each on 4 vCPUs (AMD EPYC).", "PBEsol+U search for the lowest filling of the orbitals (20 atoms, 3×3×3 k-mesh, spin-polarised, light settings): 11 s on 4 vCPUs (AMD EPYC).", "Together these used 61 vCPU-minutes."]}}